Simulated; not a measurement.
{"formula": "BaPdGe3", "space_group": "I4mm", "property": "Raman spectrum", "method": {"name": "harmonic modes at Γ, from force constants by perturbation theory in r²SCAN", "program": "The DFT code, with our own scripts for the modes and their symmetries", "known_error": "In our tests on 8 metals, half of 23 measured Raman lines were met within 2.1%, but three were 13 to 15% off."}, "notes": ["Only a few kinds of bond are examined in naming a mode's motion, so it may also stretch others.", "The lines' areas aren't calculated.", "The k-points can move a metal's low modes far: in our tests a denser mesh raised one by half in one metal, and made a large imaginary one real in another."], "caution": "Some of these results are doubtful; see the notes after them.", "values": {"lines_allowed_by_symmetry": 8, "strongest_line_cm-1": null, "strongest_line_percent_of_area": null, "strongest_line_efficiency_1e-9_per_cm_per_sr": null, "total_efficiency_1e-9_per_cm_per_sr": null, "lines": [{"frequency_cm-1": 100, "symmetry": "E", "kinetic_energy_and_motion": "Pd 41%, Ge 37%, Ba 23%"}, {"frequency_cm-1": 107, "symmetry": "E", "kinetic_energy_and_motion": "Ge 62%, Ba 37%"}, {"frequency_cm-1": 111, "symmetry": "A1", "kinetic_energy_and_motion": "Ba 63%, Pd 22%"}, {"frequency_cm-1": 143, "symmetry": "E", "kinetic_energy_and_motion": "Ge 90%"}, {"frequency_cm-1": 145, "symmetry": "B1", "kinetic_energy_and_motion": "Ge 100%"}, {"frequency_cm-1": 157, "symmetry": "A1", "kinetic_energy_and_motion": "Pd 52%, Ge 47%; stretches Pd–Ge"}, {"frequency_cm-1": 191, "symmetry": "E", "kinetic_energy_and_motion": "Ge 64%, Pd 36%; stretches Pd–Ge"}, {"frequency_cm-1": 204, "symmetry": "A1", "kinetic_energy_and_motion": "Ge 91%"}], "optical_modes_by_where_symmetry_allows_them": {"Raman": "B1", "Raman and infrared": "3A1 + 4E"}}, "structure": {"cell": {"a": 4.574, "c": 10.424}, "sites": [["Ba", "2a", 0, 0, 0], ["Pd", "2a", 0, 0, 0.3529], ["Ge", "2a", 0, 0, 0.6038], ["Ge", "4b", 0, 0.5, 0.2465]], "relaxed_in": "r²SCAN", "starting_structure": "a calculated one from the Materials Project"}, "ground_state": {"method": "r²SCAN", "program": "dft", "energy_above_hull_meV_per_atom": 0, "magnetic_order": "none"}, "notes_on_the_results": {"notes": ["In r²SCAN the crystal has no gap, so any laser would be in resonance.", "A separate calculation of its harmonic spectrum, by frozen waves, found no imaginary mode at its own wavevectors."]}, "run_times": {"this_property": ["r²SCAN DFPT Γ-point phonons with their ground state (5 atoms, 864 k-points): 6.4 min on 16 vCPUs (AMD EPYC)."]}}